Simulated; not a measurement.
{"formula": "Ca3CuRhO6", "space_group": "C2/c", "property": "lattice thermal conductivity", "of": {"temperature_K": 300}, "method": {"name": "the phonons' Boltzmann equation with three-phonon, four-phonon and isotope scattering but none by spins, and wave-like tunnelling between branches, on forces from r²SCAN", "program": "The DFT code, phono3py 4.13 and FourPhonon 1.3, with our own scripts for the force constants", "known_error": "In our test of r²SCAN near 300 K on 44 crystals that are bonded in three dimensions, it lay typically 13% above single crystals' measured values and 50% above polycrystals', and one in ten was off by a factor of 2. None of those was a metal or a magnet, or held hydrogen."}, "notes": ["The conductivity is a mean over directions, for the perfect lattice as it is at 0 K, whether or not that survives to this temperature.", "The force constants were fitted to the forces in 70 randomly displaced supercells, without the long-range forces of Born charges, for which the crystal's gap in r²SCAN is too narrow.", "The forces are those of the ferrimagnetic state that was calculated, at 0 K. Heat that the spins carry is left out, and so is their scattering of phonons. That scattering would lower the lattice's part, above all where the spins are disordered. In our test at 300 K, MnF₂, MnO and MnTe, and NiO and Fe₂O₃ with a U, came out at 0.7 to 1.4 times their measured conductivities, but Cr₂O₃ at 3.4 times.", "The strongest bonds set the cubic forces' share, which says little of a loosely held atom.", "The carriers' medians are weighted by the heat that each mode carries, and that of the free path needn't be the product of the other two. These medians follow whichever modes still carry the heat, so more scattering can raise them.", "Branches are counted from the lowest at each wavevector.", "The phonons' mesh has 250 wavevectors, and a listed mode's share of the heat is that of all its equivalent wavevectors together. The modes nearest Γ also stand for the longer waves that the mesh misses, so their shares, and those of the lowest frequencies, depend on the mesh.", "Tunnelling between branches is in the conductivity, and is left out of the shares of the heat and of the medians.", "The grains' walls are taken to scatter every phonon. The values by axis within one grain have the bulk crystal's tunnelling.", "An element's sites are numbered in the order in which the structure lists them.", "The heat capacity and the diffusivity too are the vibrations' alone.", "Wavevectors q are in the reciprocal axes of the conventional cell.", "The remaining notes are on the crystal's structure and ground state.", "r²SCAN binds monovalent Cu in oxides too weakly against divalent Cu and the metal, by about 0.1 eV for each Cu atom in our test against measurement. So it makes Cu₂O unstable against CuO and Cu, though the real one is stable.", "r²SCAN can choose the wrong magnetic order, or give one to a crystal that really has none."], "caution": "The crystal's structure or ground state is in some doubt; see the notes after the results.", "structure": {"cell": {"a": 8.927, "b": 9.236, "c": 6.451, "beta": 90.76}, "sites": [["Ca", "4e", 0, 0.1015, 0.25], ["Ca", "8f", 0.1891, 0.4242, 0.3769], ["Cu", "4e", 0, 0.688, 0.25], ["Rh", "4c", 0.25, 0.25, 0], ["O", "8f", 0.0538, 0.3461, 0.0433], ["O", "8f", 0.142, 0.0686, 0.9337], ["O", "8f", 0.2153, 0.3171, 0.7051]], "relaxed_in": "r²SCAN", "starting_structure": "a measured one from the Crystallography Open Database"}, "values": {"conductivity_W_per_m_K": 3.8, "conductivity_by_axis_W_per_m_K": {"a": 4.0, "b": 2.7, "c": 4.6}, "principal_conductivities_W_per_m_K": [2.7, 3.6, 5.0], "isotopically_pure_conductivity_W_per_m_K": 3.8, "conductivity_in_100_nm_grains_W_per_m_K": 3.0, "conductivity_by_axis_within_one_100_nm_grain_W_per_m_K": {"a": 3.2, "b": 2.1, "c": 3.7}, "frequency_below_which_heat_is_carried_in_100_nm_grains_cm-1": {"50%": 83, "90%": 240}, "percent_of_heat_by_the_lowest_three_branches_in_100_nm_grains": 63, "lattice_thermal_diffusivity_mm2_per_s": 1.4, "isochoric_heat_capacity_MJ_per_m3_K": 2.78, "heat_carriers": {"median_free_path_nm": 20, "median_speed_km_per_s": 3.3, "median_lifetime_ps": 5.4, "percent_of_heat_capacity_that_carries_half_the_heat": 0.68}, "frequency_below_which_heat_is_carried_cm-1": {"50%": 70, "90%": 211}, "percent_of_heat_by_frequency_cm-1": {"0 to 50": 32, "50 to 100": 38, "100 to 150": 12, "150 to 200": 7, "200 to 250": 4, "250 to 300": 2, "300 to 350": 1, "over 350": 4}, "percent_of_heat_by_branch": {"1": 21, "2": 27, "3": 23, "4": 3, "5": 2, "6": 2, "7 to 66": 22}, "modes_that_carry_the_most_heat": [{"branch": 3, "at": "q = (1/5, 0, 0)", "equivalent_wavevectors": 2, "frequency_cm-1": 44, "speed_km_per_s": 5.8, "lifetime_ps": 20, "percent_of_heat": 4.0}, {"branch": 3, "at": "q = (0, 0, 1/5)", "equivalent_wavevectors": 2, "frequency_cm-1": 70, "speed_km_per_s": 6.3, "lifetime_ps": 8.2, "percent_of_heat": 3.0}, {"branch": 2, "at": "q = (0, 0, 1/5)", "equivalent_wavevectors": 2, "frequency_cm-1": 40, "speed_km_per_s": 3.9, "lifetime_ps": 18, "percent_of_heat": 2.6}, {"branch": 2, "at": "q = (1/5, 0, 0)", "equivalent_wavevectors": 2, "frequency_cm-1": 28, "speed_km_per_s": 4.2, "lifetime_ps": 24, "percent_of_heat": 2.5}, {"branch": 3, "at": "q = (1/5, 1/5, 0)", "equivalent_wavevectors": 4, "frequency_cm-1": 62, "speed_km_per_s": 5.4, "lifetime_ps": 7.8, "percent_of_heat": 2.5}, {"branch": 2, "at": "q = (0, 1/5, 1/5)", "equivalent_wavevectors": 4, "frequency_cm-1": 47, "speed_km_per_s": 3.7, "lifetime_ps": 12, "percent_of_heat": 2.3}, {"branch": 3, "at": "q = (0, 1/5, 1/5)", "equivalent_wavevectors": 4, "frequency_cm-1": 80, "speed_km_per_s": 5.7, "lifetime_ps": 5.2, "percent_of_heat": 2.3}, {"branch": 3, "at": "q = (0, 1/5, 0)", "equivalent_wavevectors": 2, "frequency_cm-1": 44, "speed_km_per_s": 5.9, "lifetime_ps": 11, "percent_of_heat": 2.1}], "heat_capacity_weighted_anharmonic_linewidth_percent_of_frequency": 2.2, "cubic_forces_at_classical_thermal_displacements_percent_of_harmonic": 16, "four_phonon_percent_of_heat_carrying_phonons_scattering": 7, "tunnelling_percent_of_conductivity": 14}, "ground_state": {"method": "r²SCAN", "program": "dft", "energy_above_hull_meV_per_atom": 20, "magnetic_order": "ferrimagnetic"}, "notes_on_the_results": {"notes": ["The direction of the lowest principal value lies along b.", "The conductivity would be 7% higher without four-phonon scattering, and unchanged in the relaxation-time approximation.", "Our own correction for the longest sound waves, which phono3py's mesh samples poorly, gives 15% of the conductivity.", "Tunnelling isn't calculated again for the mean values without four-phonon scattering, with one isotope of each element and in grains, but is held at 0.53 W/(m K).", "By the fitted force constants, the lowest optical mode at Γ is 116 cm⁻¹, with 50% of its kinetic energy on Cu, 33% on O (20% on O1 and 13% on O3) and 17% on Ca; and the lowest mode of the waves that double the cell, at q = (1/2, 1/2, 0), is 67 cm⁻¹, with 30% of its kinetic energy on Cu, 26% on Ca (23% on Ca2), 25% on O (11% on O3) and 20% on Rh.", "A separate calculation of its harmonic spectrum, by frozen waves, found no imaginary mode at its own wavevectors.", "The remaining notes are on the crystal's structure and ground state.", "Without a U, the gap in r²SCAN of a compound with moments on an open d shell can be several times too narrow.", "The ground state leaves out spin–orbit coupling, which is strong on Rh, and can change or remove the moments, and with them the order and any gap."]}, "run_times": {"this_property": ["Drawing of randomly displaced supercells: 4 s on 4 vCPUs (Intel Xeon).", "r²SCAN single point, 74 runs (spin-polarised): from 81 s (66 atoms, 24 k-points) to 14 min (110 atoms, 48 k-points) on 16 vCPUs (AMD EPYC), summing to 5.0 h.", "phono3py and FourPhonon, phonon Boltzmann transport with three-phonon scattering and randomly sampled four-phonon processes, after a fit of force constants to given forces (22 atoms, 250 three-phonon q-points): 3.8 min on 16 vCPUs (Intel Xeon).", "Together these used 81 vCPU-hours."]}}